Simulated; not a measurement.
{"property": "adsorption energy", "adsorbate": "thiophene", "adsorbate_name": "thiophene", "adsorbate_formula": "C4H4S", "surface": "bare NiSi(010), in the setting Pnma, whose b is the shortest axis", "series": ["Adsorption of aromatic rings on bare NiSi(010), in the setting Pnma, whose b is the shortest axis, changing the ring", "Adsorption of thiophene on bare silicides and aluminides, changing the compound"], "definition": "The energy of the slab with one adsorbate, less those of the relaxed clean slab and the free adsorbate, so that a negative one means binding. It has no zero-point, thermal or spin–orbit term.", "method": "Plane-wave PAW DFT, with a dipole correction and Gaussian smearing of 0.2 eV, extrapolated to none. r²SCAN+rVV10 relaxed the slabs at a cutoff of 570 eV with a shifted 2×2 mesh, and their energies are single points with a shifted 3×3 mesh. rev-vdW-DF2 and vdW-DF2 each relaxed the lowest structure and its references again, with no search of its own (so a looser form may be lower in it) and with the slab scaled to its own lattice, at 510 eV (570 for vdW-DF2). The free adsorbate is in a box, at Γ with 0.01 eV of smearing, relaxed from a conformer that the learned potential OrbMol chose. The DFT code's cutoffs are the middle of a smooth edge, and its single points have its search for lower electronic states. The slab's runs have no spin.", "slab": "The slab was cut from the bulk crystal, with 5 atomic layers. The lowest 2 are held at the bulk's places. Its cell has 40 Ni and 40 Si, and one adsorbate on one side, which is 0.89 per nm².", "search": "The learned potential PET-MAD with D3 and another learned potential proposed poses from 240 starts and 64 further moves. DFT took a few steps in 10 trials, and went on to relax 4. The search was for the whole molecule, and didn't look for its reactions, whose products may lie much lower. Starts were put in contact, so a barrier may lie between the gas and a structure here.", "known_errors": "This sort of face wasn't checked against measurements. On others r²SCAN+rVV10 mostly bound small adsorbates too strongly, with mean errors of 23% for atoms, radicals and CO on bare metals, 31% for other molecules there and 41% on bare conducting compounds. Against the RPA on its own structures, on Cu, Ru, Mo and TiN, r²SCAN+rVV10 bound molecules more strongly by 0.42 eV on average (44%, in 38 cases), and atoms and radicals by 0.45 eV (12%, in 17). rev-vdW-DF2 did so by 21% and 13%. In 70 random cases, two searches that were at least as thorough as this one differed by over 0.05 eV in five (by up to 1.2 eV, or about 50%), and in a sixth only one of them found a minimum with the molecule whole. So a lower structure is missed in a few per cent or more. In 25 cases, 1.3 to 2 times the area moved the energy by 0.02 eV on average (1%), and 0.19 at most. On ten metallic faces two more held layers moved CO's and O's energies by 0.06 eV on average (2%), and by 0.13 at most.", "notes": ["This five-layer slab takes a (1×2) distortion of up to 0.5 Å, which is calculated and not a measured one, and an adsorbate can change it.", "The energies here count from a higher, metastable form."], "doubts": ["Some of these results are doubtful; see the notes after them."], "adsorption_energy_eV": {"r²SCAN+rVV10": -2.31, "rev-vdW-DF2": -1.96, "vdW-DF2": -0.66}, "agreement": "The 3 functionals agree on the sign. They span 1.65 eV, or 71% of r²SCAN+rVV10's value.", "log10_of_the_desorption_rate_per_s": {"about": "Only an estimate, which takes the binding energy for the barrier. Its prefactor of 1e16 per second is assumed, and could be off by two or three powers of ten. Each 0.1 eV of error in the energy is about another, and r²SCAN+rVV10 mostly binds too strongly, so the true rate is probably higher, and may lie outside the range. A reaction may come first.", "150 °C": {"r²SCAN+rVV10": -12, "range_over_the_functionals": [-12, 8]}, "300 °C": {"r²SCAN+rVV10": -4, "range_over_the_functionals": [-4, 10]}}, "in_r²SCAN+rVV10": {"geometry": {"about": "A bond here is a distance within 0.4 Å of the sum of two covalent radii, or 0.3 Å with H.", "binding": "2 of its C are each bonded to 1 Si of the surface; 2 of its C are each bonded to 1 Ni of the surface; its S is bonded to 1 Si of the surface.", "bonds_to_the_surface": {"adsorbate C (which had bonds to 2 C and 1 H) to surface Si": {"ang": [1.95], "bond_index_ICOBI": [0.75]}, "adsorbate C (which had bonds to 1 C, 1 H and 1 S) to surface Si": {"ang": [1.95], "bond_index_ICOBI": [0.78]}, "adsorbate C (which had bonds to 1 C, 1 H and 1 S) to surface Ni": {"ang": [2.1], "bond_index_ICOBI": [0.29]}, "adsorbate C (which had bonds to 2 C and 1 H) to surface Ni": {"ang": [2.11], "bond_index_ICOBI": [0.27]}, "adsorbate S (which had bonds to 2 C) to surface Si": {"ang": [2.47], "bond_index_ICOBI": [0.51]}}, "height_of_its_lowest_C_over_the_outermost_Ni_and_Si_ang": 1.72, "its_most_changed_bonds_free_and_adsorbed_ang": {"C–C": [[1.368, 1.555], [1.417, 1.508], [1.368, 1.389]], "S–C": [[1.709, 1.864], [1.709, 1.775]], "C–H": [[1.078, 1.093], [1.081, 1.091], [1.081, 1.084], [1.078, 1.081]]}, "largest_move_in_the_slab_but_for_H_ang": {"Ni": 0.34}, "shortest_distance_to_its_periodic_images_ang": 6.75}, "parts_of_the_energy_eV": {"straining_the_slab": 0.46, "straining_the_adsorbate": 2.82, "joining_the_two_in_those_shapes": -5.59}, "rVV10's_term_within_the_whole_eV": -0.52, "bader_charges_e": {"net_on_the_adsorbate's_atoms": -1.41, "at_its_closest_bonds_before_and_after": {"adsorbate C (which had bonds to 1 C, 1 H and 1 S)": [-0.24, -0.66], "adsorbate C (which had bonds to 2 C and 1 H)": [0.01, -0.57], "surface Ni": [-0.53, -0.24], "adsorbate S (which had bonds to 2 C)": [0.26, -0.08]}}, "dipole_of_the_free_adsorbate_debye": 0.51, "work_function_clean_and_covered_eV": [4.81, 4.02], "d_band_centre_of_the_clean_site_from_the_fermi_level_eV": {"Ni": -1.97}, "other_relaxed_structures": [{"binding": "Its S is bonded to 1 Ni of the surface; 2 of its C are each bonded to 1 Si of the surface.", "closest_bonds": ["adsorbate S (which had bonds to 2 C) to surface Ni, 2.32 Å", "adsorbate C (which had bonds to 1 C, 1 H and 1 S) to surface Si, 1.94 Å"], "energy_from_the_same_zero_eV": -2.25}, {"binding": "2 of its C are each bonded to 1 Ni of the surface; 2 of its C are each bonded to 1 Si of the surface; its S is bonded to 1 Si of the surface.", "closest_bonds": ["adsorbate C (which had bonds to 1 C, 1 H and 1 S) to surface Ni, 2.07 Å", "adsorbate C (which had bonds to 1 C, 1 H and 1 S) to surface Si, 1.94 Å"], "energy_from_the_same_zero_eV": -2.23}, {"binding": "Its S is bonded to 1 Ni of the surface; 2 of its C are each bonded to 1 Si of the surface.", "closest_bonds": ["adsorbate S (which had bonds to 2 C) to surface Ni, 2.32 Å", "adsorbate C (which had bonds to 1 C, 1 H and 1 S) to surface Si, 1.93 Å"], "energy_from_the_same_zero_eV": -2.19}], "structure": {"about": "In Å, from the slab's nearest atom, with z along the outward normal.", "cell_ang": [[10.179, 0.0, 0.0], [0.0, 11.095, 0.0], [0.0, 0.0, 28.0]], "adsorbate": ["C -1.10 -0.83 2.08", "C -0.67 0.57 1.73", "C -1.94 1.47 1.64", "S -3.43 0.39 1.96", "C -2.46 -1.10 2.03", "H -0.40 -1.51 2.55", "H 0.04 0.99 2.44", "H -1.95 2.18 2.47", "H -2.94 -1.94 2.51"], "nearest_atoms_of_the_slab": ["Si 0.00 0.00 0.00", "Si -2.34 2.46 0.00", "Ni -1.58 -1.73 0.23", "Si -4.78 -0.11 -0.05", "Ni -4.04 -2.36 -0.21", "Ni 1.01 -2.19 -0.19", "Ni -1.41 0.94 -1.60", "Si -2.31 -3.93 -0.11", "Si -2.89 -0.77 -1.47", "Ni -3.93 1.51 -1.48", "Ni -4.04 3.97 -0.10", "Ni -1.52 4.74 -0.17", "Ni 1.12 1.54 -1.47", "Si -0.52 3.13 -1.52"]}}, "as_the_other_functionals_relaxed_it": {"rev-vdW-DF2": {"lattice_longer_by_percent": 0.9, "bond_from_its_C_to_Si_ang": 1.95, "clean_slab's_largest_move_from_r²SCAN+rVV10's_scaled_one_ang": 0.5}, "vdW-DF2": {"lattice_longer_by_percent": 4.0, "binding": "2 of its C are each bonded to 1 Si of the surface.", "bond_from_its_C_to_Si_ang": 1.96, "clean_slab's_largest_move_from_r²SCAN+rVV10's_scaled_one_ang": 0.5}}, "orbital_levels_from_the_vacuum_eV": {"about": "An empty level within 1.2 eV of the vacuum is left out.", "r²SCAN+rVV10": {"free_adsorbate": {"highest_filled": -6.04}}}, "notes_on_the_results": {"doubts": ["In rev-vdW-DF2 an atom of the slab far from the adsorbate moved by 0.3 Å, so that value may depend on the size of the cell, and compare two forms of the slab."]}, "runs_below": "They are those on the slab with its adsorbate, and any that ran out of memory. The references' had like inputs, and are left out with their warnings. The first steps were stopped after six on purpose, which the DFT code can call a failure.", "run_times": ["relaxations with a learned potential, and not DFT (89 atoms): 36 s on one shared H100.", "search for poses with the learned potential PET-MAD-S 1.6.0 and D3 (89 atoms): 1,272 s on 16 vCPUs (Intel Xeon).", "r²SCAN+rVV10 first steps from several poses in the DFT code, 3 runs (89 atoms): 692 to 1,095 s each on 8 vCPUs (AMD EPYC, Intel Xeon).", "r²SCAN+rVV10 relaxation (89 atoms): 83 s on 8 vCPUs (AMD EPYC).", "run in the DFT code that needed more memory: 499 s on 8 vCPUs (AMD EPYC).", "r²SCAN+rVV10 single point (89 atoms): 513 s on 16 vCPUs (Intel Xeon).", "r²SCAN+rVV10 single point, 3 runs (89 atoms): 321 to 569 s each on 8 vCPUs (AMD EPYC).", "rev-vdW-DF2 relaxation (89 atoms): 229 s on 8 vCPUs (Intel Xeon).", "rev-vdW-DF2 single point (89 atoms): 284 s on 8 vCPUs (Intel Xeon).", "vdW-DF2 relaxation (89 atoms): 593 s on 8 vCPUs (Intel Xeon).", "vdW-DF2 single point (89 atoms): 280 s on 8 vCPUs (Intel Xeon)."]}